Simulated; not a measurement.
{"formula": "Cu2CdGeSeS3", "space_group": "Cm", "property": "Raman spectrum", "method": {"name": "harmonic modes at Γ, from force constants, Born charges and Raman tensors by perturbation theory in r²SCAN, with Placzek's formula for a powder's areas at 532 nm and 300 K, off resonance", "program": "The DFT code, with our own scripts for the modes, their symmetries and their areas", "known_error": "In our tests on 40 insulators, half of 110 measured Raman lines were met within 1.4%, and nine in ten within 7%."}, "notes": ["Strongest means of largest area. Widths aren't calculated, and a narrow line may stand taller.", "Only a few kinds of bond are examined in naming a mode's motion, so it may also stretch others.", "Copper's filled 3d levels lie too high in r²SCAN, which often makes the gap far too narrow, so the electrons' response may be several times too large.", "Stability away from Γ wasn't calculated.", "The remaining notes are on the crystal's structure and ground state.", "r²SCAN puts Cu's and Ag's filled d levels too high, so such a compound's gap is typically 0.6 to 1.1 eV too narrow, and can close."], "caution": "Some of these results are doubtful; see the notes after them.", "structure": {"cell": {"a": 7.872, "b": 7.862, "c": 6.581, "beta": 126.17}, "sites": [["Cu", "4b", 0, 0.2353, 0], ["Cd", "2a", 0.4909, 0, 0.4775], ["Ge", "2a", 0.9838, 0, 0.4829], ["Se", "2a", 0.3571, 0, 0.762], ["S", "2a", 0.8914, 0, 0.7488], ["S", "4b", 0.3561, 0.2743, 0.2184]], "relaxed_in": "r²SCAN", "starting_structure": "a calculated one from the Open Quantum Materials Database"}, "values": {"lines_allowed_by_symmetry": 21, "strongest_line_cm-1": null, "strongest_line_percent_of_area": null, "strongest_line_efficiency_1e-9_per_cm_per_sr": null, "total_efficiency_1e-9_per_cm_per_sr": null, "lines": [{"frequency_cm-1": 57, "symmetry": "A′", "area_percent_of_strongest": null, "kinetic_energy_and_motion": "Cu 41%, Cd 37%"}, {"frequency_cm-1": 57, "symmetry": "A″", "area_percent_of_strongest": null, "kinetic_energy_and_motion": "Cd 45%, Cu 32%"}, {"frequency_cm-1": 76, "symmetry": "A″", "area_percent_of_strongest": null, "kinetic_energy_and_motion": "Cu 88%"}, {"frequency_cm-1": 79, "symmetry": "A′", "area_percent_of_strongest": null, "kinetic_energy_and_motion": "Cd 63%, Ge 19%"}, {"frequency_cm-1": 102, "symmetry": "A′", "area_percent_of_strongest": null, "kinetic_energy_and_motion": "Cu 63%, Ge 18%"}, {"frequency_cm-1": 105, "symmetry": "A″", "area_percent_of_strongest": null, "kinetic_energy_and_motion": "Cu 67%, Ge 20%"}, {"frequency_cm-1": 137, "symmetry": "A′", "area_percent_of_strongest": null, "kinetic_energy_and_motion": "Cu 63%, Se 19%"}, {"frequency_cm-1": 156, "symmetry": "A″", "area_percent_of_strongest": null, "kinetic_energy_and_motion": "Cu 45%, Ge 22%, Cd 18%"}, {"frequency_cm-1": 157, "symmetry": "A′", "area_percent_of_strongest": null, "kinetic_energy_and_motion": "Cu 43%, Cd 21%, Ge 19%"}, {"frequency_cm-1": 179, "symmetry": "A″", "area_percent_of_strongest": null, "kinetic_energy_and_motion": "Se 61%, Cu 23%"}, {"frequency_cm-1": 192, "symmetry": "A′", "area_percent_of_strongest": null, "kinetic_energy_and_motion": "Se 63%"}, {"frequency_cm-1": 252, "symmetry": "A′", "area_percent_of_strongest": null, "kinetic_energy_and_motion": "Se 48%, Ge 36%"}, {"frequency_cm-1": 254, "symmetry": "A′", "area_percent_of_strongest": null, "kinetic_energy_and_motion": "S 75%, Cu 19%; stretches Cu–S"}, {"frequency_cm-1": 255, "symmetry": "A″", "area_percent_of_strongest": null, "kinetic_energy_and_motion": "S 84%"}, {"frequency_cm-1": 270, "symmetry": "A″", "area_percent_of_strongest": null, "kinetic_energy_and_motion": "S 90%; stretches Cu–S"}, {"frequency_cm-1": 278, "symmetry": "A′", "area_percent_of_strongest": null, "kinetic_energy_and_motion": "S 76%"}, {"frequency_cm-1": 283, "symmetry": "A′", "area_percent_of_strongest": null, "kinetic_energy_and_motion": "S 95%"}, {"frequency_cm-1": 292, "symmetry": "A″", "area_percent_of_strongest": null, "kinetic_energy_and_motion": "S 92%; stretches Cu–S"}, {"frequency_cm-1": 337, "symmetry": "A′", "area_percent_of_strongest": null, "kinetic_energy_and_motion": "S 86%; stretches Ge–S"}, {"frequency_cm-1": 347, "symmetry": "A″", "area_percent_of_strongest": null, "kinetic_energy_and_motion": "S 74%, Ge 26%; stretches Ge–S"}, {"frequency_cm-1": 364, "symmetry": "A′", "area_percent_of_strongest": null, "kinetic_energy_and_motion": "S 72%, Ge 27%; stretches Ge–S"}], "optical_modes_by_where_symmetry_allows_them": {"Raman and infrared": "12A′ + 9A″"}, "mean_electronic_permittivity": 8.83}, "ground_state": {"method": "r²SCAN", "program": "dft", "energy_above_hull_meV_per_atom": 14, "magnetic_order": "none"}, "notes_on_the_results": {"notes": ["In r²SCAN the least direct gap is only 0.61 eV, under our limit of 0.7 eV, below which a response of third order depends strongly on the gap, and may not be converged. So the lines' areas are unsettled, and nothing that rests on them counts as a value.", "By the unsettled areas, the line of largest area, at 337 cm⁻¹ and of symmetry A′, has an efficiency of 20349 × 10⁻⁹ per cm and steradian, and 34% of the area of all the transverse lines. Together, they have 59101 × 10⁻⁹ per cm and steradian.", "The line at 252 cm⁻¹ is 69% as strong as the strongest, so the calculation's error could make them change places.", "In the vibration at 337 cm⁻¹, with the largest move of an atom taken as 0.1 Å, the first-order changes of length include +0.10 to +0.11 Å for Ge–S (2.26 Å long), −0.05 to −0.03 Å for Cu–S (2.28 to 2.30 Å long), −0.05 Å for Ge–Se (2.37 Å long) and −0.03 to −0.02 Å for Cd–S (2.55 to 2.56 Å long).", "With a least direct gap of only 0.61 eV in r²SCAN, the Raman strengths are rough, and in our test a gap of 1.2 eV gave ZnO the wrong strongest line. They grow fast as a gap narrows, so any error in the gap shows in them, and a laser of 2.33 eV that is near the real gap, or above it, gives other strengths, by resonance.", "Polar modes are given at their transverse frequencies, with only the Raman area that is scattered within about 15 cm⁻¹ of those. Their longitudinal and oblique waves scatter at other frequencies, up to 377 cm⁻¹, and are left out of the lines, the total and the shares."]}, "run_times": {"this_property": ["r²SCAN DFPT Γ-point phonons, permittivity and Born charges with their ground state (8 atoms, 245 k-points, further k-points of its own for the field's response): 5.5 min on 4 vCPUs (AMD EPYC 9R45).", "r²SCAN DFPT Raman tensors and χ⁽²⁾ with their ground state (8 atoms, 4×4×4 k-mesh, 448-point k-mesh for the density and further k-points of its own for the field's response): 13 min on 16 vCPUs (AMD EPYC).", "Together these used 3.8 vCPU-hours."]}}